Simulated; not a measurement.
{"material": "amorphous La₂Si₂O₇", "defect": "Hf in place of La", "method": "These results are calculated by density functional theory, in the hybrid HSE06 unless a key names another functional. The film is modelled by 6 periodic cells, with no surface, which were chosen from 8 for a low energy, a wide gap and few dangling bonds. First the learned potential PET-MAD-S 1.6 quenched them from the melt at about 70 K/ps, with springs to keep hot anions from pairing. r²SCAN then aged each by keeping whichever of over 100 local disturbances lowered it, and r²SCAN+rVV10 relaxed it to zero stress. Plain r²SCAN then relaxed its atoms once more. Each site is a random La atom of a cell. The film only relaxes about the defect, and isn't melted or annealed with it, so an impurity that was there during growth may be bonded otherwise. Our plane-wave PAW DFT code relaxed each charge at fixed volume and spin, first in r²SCAN (500 eV) from distorted starts and from the neighbouring charges' structures, and then in HSE06 (450 eV) from the best of those, at Γ. Spin–orbit coupling and zero-point motion are left out. Charged cells have Kumagai and Oba's correction, and vertical levels that of Gake et al., both in our own code, with the film's dielectric constants from perturbation theory in r²SCAN, at Γ in one to three of its cells.", "known_error": "In our tests, mostly on vacancies, H and main-group guests in oxides and nitrides, a site's thermodynamic level in HSE06 moved by 0.05 eV in VASP at the same structures (root mean square), by 0.2 in a cell four times as large, and by 0.2 with 60% more starts, which moved a mean of six sites by 0.1. Most hardly moved, and a few by 1 eV or more. Those starts moved HSE06's vertical levels by 0.4 eV, and formation energies in both HSE06 and r²SCAN by 0.2, apart from two sites in Si₃N₄. Where we compared them, HSE06's gaps of such cells lay from about 1.5 eV under measured ones (SiO₂ and AlN) to about 1 over (Nb₂O₅), so whether a level near an edge is in a real film's gap isn't settled.", "check_against_measurements": "In HSE06, eleven vertical levels in amorphous oxides were 0.9 eV from measured absorption, photoemission and detrapping energies (root mean square), which misses our bar of 0.6, though an absorption also has the attraction that these leave out. The error in a change was 1.2 eV, against 2.1 for predicting none. HSE06's thermodynamic levels in two silicate glasses failed against redox potentials in melts: under 80% of pairs were in order, and changes were worse than predicting none. A melt compensates each charge and these cells don't, and the errors follow the defect's charge, by about 1 eV for each unit.", "definitions": "A level is the Fermi level at which two relaxed charges are equal in energy, whatever barrier lies between them. A vertical level keeps the atoms of its first charge, and has no attraction between electron and hole. Each method's edges are its own highest filled and lowest empty levels of the same cell with nothing added. They can be tail states, and they and the film's own traps can lie on the miscoordinated atoms that a fast quench leaves. U is the level at which a charge gains an electron less that at which it loses one. It is given only at sites where every carrier is on or beside the defect, and the spin on the Hf changes in both steps with no bond between anions made or broken, so its mean needn't be the difference of the mean levels. A carrier counts as spread if under about half of it lies in a sphere of 15 atoms' volume. So small a cell can't hold a shallow, hydrogen-like state. A state with no unpaired electron is spin-restricted. Each method has its own state of each charge, which is the lowest that it found, except that one with a spread carrier has to be 0.7 eV lower to count, and one with a carrier trapped elsewhere 0.5 eV. Charges that weren't tried can be lower, as the film itself can trap further carriers. A bond is any contact within 0.45 Å of the covalent radii's sum that no third atom bridges at over 80°. Formation energies have the Fermi level at the method's own valence edge, and exchange atoms with hcp Hf and double hcp La. They leave out what the glass itself gained, where undoing the defect shows a gain. If the Hf held all the change, its formal valence would be the charge plus 3. An atom's spin or share is that in its Voronoi cell.", "charges_tried": ["+1", "0", "−1"], "site": "2 of 6", "place_angstrom": [10.89, 8.59, 11.68], "bonds_of_the_La_that_was_there_in_r2scan": "O at 2.44, O at 2.44, O at 2.46, O at 2.50, O at 2.52, O at 2.67, O at 2.72, O at 3.01 Å", "the_host_cells_atoms_by_number_of_bonds_in_r2scan": {"La": {"6": 3, "7": 6, "8": 11}, "O": {"2": 3, "3": 46, "4": 21}, "Si": {"4": 20}}, "structure_before_relaxing_made_from_the_r2scan_host": {"lattice_angstrom": [[11.827, -0.189, -0.436], [-0.199, 11.083, 0.387], [-0.418, 0.364, 11.994]], "positions_angstrom": {"La1": [1.03, 6.84, 3.81], "La2": [10.43, 5.67, 6.01], "La3": [8.43, 5.66, 9.57], "La4": [3.99, 1.27, 1.88], "La5": [2.91, 9.39, 6.31], "La6": [5.82, 4.3, 0.14], "La7": [7.05, 10.59, 5.03], "La8": [8.84, 6.11, 2.24], "La9": [1.8, 6.75, 9.69], "La10": [2.69, 10.22, 9.88], "La11": [7.77, 9.98, 1.3], "La12": [11.55, 1.12, 1.29], "La13": [2.99, 3.25, 8.86], "La14": [9.23, 2.0, 6.92], "La15": [5.1, 6.84, 8.0], "La16": [2.03, 3.06, 4.61], "La17": [10.99, 10.38, 5.57], "La18": [5.8, 3.87, 4.61], "La19": [8.29, 9.49, 8.28], "O20": [2.77, 7.09, 5.68], "O21": [8.95, 10.99, 6.29], "O22": [1.11, 5.15, 5.8], "O23": [4.07, 0.0, 7.26], "O24": [2.17, 2.31, 6.85], "O25": [2.13, 4.99, 2.81], "O26": [11.23, 2.18, 9.66], "O27": [1.05, 8.43, 1.99], "O28": [6.11, 4.75, 8.75], "O29": [0.45, 8.97, 9.79], "O30": [10.27, 4.05, 8.0], "O31": [6.45, 2.63, 1.75], "O32": [5.21, 0.39, 9.42], "O33": [1.73, 1.18, 9.04], "O34": [5.89, 10.26, 2.7], "O35": [4.79, 6.58, 1.01], "O36": [1.58, 9.41, 4.34], "O37": [9.56, 0.3, 8.83], "O38": [3.09, 4.09, 12.76], "O39": [-0.1, 6.92, 8.24], "O40": [9.83, 8.36, 1.66], "O41": [7.16, 8.4, 6.33], "O42": [2.78, 8.4, 11.36], "O43": [4.95, 7.71, 3.37], "O44": [5.21, 2.36, 7.78], "O45": [7.23, 3.42, 6.64], "O46": [10.95, 10.37, 3.06], "O47": [11.35, 2.41, 3.29], "O48": [6.78, 0.2, 7.2], "O49": [1.0, 4.36, 9.55], "O50": [6.89, 7.72, 9.32], "O51": [4.47, 0.16, -0.29], "O52": [9.88, 7.75, 9.54], "O53": [4.22, 6.35, 10.51], "O54": [8.41, 6.4, 4.69], "O55": [9.17, 1.73, 11.07], "O56": [7.08, 7.73, 1.85], "O57": [10.85, 7.92, 4.13], "O58": [8.65, 9.45, 3.68], "O59": [6.31, 5.38, 2.65], "O60": [6.08, 6.04, 5.99], "O61": [8.91, 3.49, 2.67], "O62": [4.16, 2.32, 3.9], "O63": [11.52, 1.29, 6.61], "O64": [6.67, 1.3, 11.32], "O65": [3.29, 8.36, 8.47], "O66": [7.57, 3.89, 11.29], "O67": [4.69, 9.82, 4.89], "O68": [1.9, 2.44, 2.27], "O69": [10.53, 5.81, 0.51], "O70": [3.0, 5.49, 7.84], "O71": [7.98, 9.22, 11.2], "O72": [10.54, 4.64, 10.42], "O73": [7.57, 2.56, 9.08], "O74": [4.69, 2.82, 10.55], "O75": [8.45, 6.34, 7.27], "O76": [5.42, 8.64, 11.3], "O77": [10.81, 5.09, 3.42], "O78": [3.41, 9.66, 2.52], "O79": [0.43, 6.75, 11.61], "O80": [10.78, 11.03, 11.55], "O81": [7.37, 1.86, 4.06], "O82": [1.22, 10.73, 7.26], "O83": [10.42, 8.93, 7.3], "O84": [7.2, 6.57, 11.58], "O85": [9.87, 3.5, 5.2], "O86": [1.48, 11.13, 2.13], "O87": [0.69, 4.02, 0.8], "O88": [3.65, 4.54, 5.53], "O89": [8.69, 1.0, 1.83], "Si90": [10.1, 8.98, 3.14], "Si91": [1.76, 9.68, 2.75], "Si92": [4.15, 7.63, 11.54], "Si93": [7.51, 6.82, 5.98], "Si94": [6.5, 3.36, 8.05], "Si95": [2.63, 5.58, 6.24], "Si96": [6.91, 8.04, 10.94], "Si97": [-0.56, 5.61, 12.13], "Si98": [1.21, 1.16, 7.49], "Si99": [10.27, 0.93, 10.11], "Si100": [11.28, 3.74, 9.22], "Si101": [10.29, 3.56, 3.65], "Si102": [7.83, 2.18, 2.52], "Si103": [4.75, 9.32, 3.36], "Si104": [7.74, 2.42, 10.74], "Si105": [2.14, 3.92, 1.61], "Si106": [5.8, 6.87, 2.28], "Si107": [11.1, 8.06, 8.48], "Si108": [5.38, 0.68, 7.8], "Si109": [5.1, 1.28, 10.8], "Hf110": [10.89, 8.59, 11.68]}}, "gap_in_hse06_ev": 5.89, "gap_in_r2scan_ev": 4.62, "levels": [{"charges": "+1/0", "above_valence_edge_in_hse06_ev": 4.87, "below_conduction_edge_in_hse06_ev": 1.03, "above_valence_edge_in_r2scan_ev": 3.96}, {"charges": "0/−1", "above_valence_edge_in_hse06_ev": 4.7, "below_conduction_edge_in_hse06_ev": 1.19, "above_valence_edge_in_r2scan_ev": 3.97}, {"charges": "+1/−1", "above_valence_edge_in_hse06_ev": 4.78, "below_conduction_edge_in_hse06_ev": 1.11, "above_valence_edge_in_r2scan_ev": 3.97}], "vertical_levels": [{"from_charge": "0", "to_charge": "+1", "above_valence_edge_in_hse06_ev": 3.57, "below_conduction_edge_in_hse06_ev": 2.32}, {"from_charge": "−1", "to_charge": "0", "above_valence_edge_in_hse06_ev": 1.32, "below_conduction_edge_in_hse06_ev": 4.57}], "u_by_charge_in_hse06_ev": {"0": -0.17}, "gained_by_the_glass_itself_in_hse06_ev": 0.04, "gained_by_the_glass_itself_in_r2scan_ev": 0.11, "states_in_hse06": [{"charge": "+1", "unpaired_electrons": 0, "lowest_of_the_charges_tried_at_fermi_levels": "below 4.78 eV", "formation_energy_in_r2scan_ev": -0.96, "correction_included_in_hse06_ev": 0.19, "bonds_of_the_added_Hf": "O at 2.04, O at 2.11, O at 2.15, O at 2.18, O at 2.19, O at 2.38, O at 2.40 Å", "unpaired_electrons_tried_in_either_method": [0], "starts": {"HSE06": 1, "r²SCAN": 8}, "largest_force_ev_per_angstrom": 0.035, "relaxed_positions_of_atoms_that_moved_over_0.15_angstrom": {"La1": [0.89, 6.78, 3.36], "La2": [10.58, 6.02, 5.93], "La3": [8.47, 5.44, 9.5], "La4": [3.83, 1.33, 1.81], "La6": [5.97, 4.23, 0.1], "La8": [8.83, 6.15, 2.41], "La12": [11.46, 1.16, 1.42], "La17": [10.84, 10.46, 5.59], "O20": [3.55, 7.14, 6.07], "O21": [8.82, 11.0, 6.39], "O22": [1.29, 5.76, 5.65], "O24": [1.99, 2.54, 6.79], "O25": [2.41, 5.01, 2.96], "O26": [11.29, 2.13, 10.4], "O27": [0.78, 8.77, 1.64], "O29": [0.77, 9.03, 9.24], "O30": [10.11, 3.74, 8.64], "O31": [6.58, 2.71, 1.77], "O33": [1.68, 1.11, 8.84], "O35": [4.93, 6.49, 0.96], "O36": [1.65, 8.95, 4.1], "O37": [9.78, 0.4, 8.78], "O38": [3.35, 4.06, 12.92], "O39": [-0.36, 6.8, 8.57], "O40": [9.82, 8.57, 1.57], "O45": [7.19, 3.27, 6.63], "O47": [11.31, 2.37, 3.44], "O48": [6.61, 0.03, 7.18], "O49": [0.96, 4.28, 9.8], "O50": [7.13, 7.62, 9.37], "O51": [4.26, 0.25, -0.39], "O52": [10.06, 8.45, 9.68], "O55": [8.98, 1.34, 11.09], "O57": [10.75, 7.81, 3.94], "O59": [6.38, 5.44, 2.78], "O60": [6.2, 5.9, 6.02], "O61": [8.92, 3.51, 2.89], "O62": [4.02, 2.37, 3.8], "O64": [6.51, 1.27, 11.39], "O66": [7.69, 3.73, 11.18], "O67": [4.52, 9.9, 4.75], "O68": [1.61, 2.77, 1.93], "O69": [10.91, 6.22, 0.86], "O71": [8.2, 9.03, 11.36], "O72": [10.69, 4.75, 10.89], "O73": [7.44, 2.3, 9.05], "O75": [8.58, 6.23, 7.27], "O76": [5.6, 8.53, 11.29], "O78": [3.33, 9.67, 2.3], "O79": [0.01, 7.44, 11.36], "O80": [10.72, 10.73, 11.55], "O82": [1.21, 10.99, 6.74], "O83": [10.41, 8.76, 7.15], "O84": [7.4, 6.44, 11.64], "O85": [10.03, 3.7, 5.4], "O86": [1.48, 11.28, 2.52], "O87": [1.48, 5.12, 0.6], "Si92": [4.29, 7.56, 11.49], "Si95": [2.81, 5.73, 6.25], "Si96": [7.1, 7.9, 10.99], "Si97": [-0.36, 6.11, 12.17], "Si98": [1.17, 1.22, 7.3], "Si99": [10.29, 0.82, 10.22], "Si100": [11.29, 3.66, 9.74], "Si101": [10.31, 3.58, 3.82], "Si103": [4.63, 9.36, 3.23], "Si104": [7.68, 2.23, 10.7], "Si105": [2.38, 4.16, 1.58], "Hf110": [10.53, 8.71, 11.79]}}, {"charge": "0", "unpaired_electrons": 1, "carriers": "on or beside the defect", "formation_energy_in_r2scan_ev": 3.0, "bonds_of_the_added_Hf": "O at 2.10, O at 2.13, O at 2.15, O at 2.15, O at 2.30, O at 2.60, O at 2.62 Å", "atoms_with_most_spin": [{"atom": "Hf110", "spin": 0.46}, {"atom": "La3", "spin": 0.1, "from_the_added_atom_angstrom": 4.2, "bonds": "O at 2.41, O at 2.52, O at 2.54, O at 2.55, O at 2.62, O at 2.62, O at 2.71 Å"}], "unpaired_electrons_tried_in_either_method": [1], "starts": {"HSE06": 1, "r²SCAN": 12}, "largest_force_ev_per_angstrom": 0.022, "relaxed_positions_of_atoms_that_moved_over_0.15_angstrom": {"La1": [0.88, 6.8, 3.4], "La2": [10.54, 5.99, 5.94], "La3": [8.55, 5.54, 9.58], "La4": [3.85, 1.31, 1.82], "La6": [5.96, 4.25, 0.09], "La16": [2.02, 3.18, 4.5], "La17": [10.84, 10.45, 5.54], "O20": [3.52, 7.13, 6.07], "O22": [1.28, 5.71, 5.67], "O24": [1.95, 2.54, 6.77], "O25": [2.36, 5.01, 2.88], "O26": [11.31, 2.08, 10.38], "O27": [0.8, 8.71, 1.71], "O29": [0.82, 8.98, 9.14], "O30": [10.08, 3.73, 8.67], "O31": [6.59, 2.72, 1.79], "O33": [1.71, 1.07, 8.81], "O36": [1.65, 8.99, 4.16], "O37": [9.72, 0.41, 8.81], "O38": [3.41, 4.0, 12.96], "O39": [-0.41, 6.79, 8.59], "O40": [9.8, 8.47, 1.56], "O48": [6.63, 0.08, 7.17], "O49": [0.93, 4.24, 9.74], "O50": [7.1, 7.64, 9.36], "O51": [4.28, 0.24, -0.39], "O52": [10.12, 8.57, 9.62], "O55": [8.98, 1.43, 11.09], "O57": [10.74, 7.83, 3.95], "O59": [6.39, 5.45, 2.76], "O60": [6.18, 5.9, 6.01], "O61": [8.92, 3.51, 2.9], "O62": [4.01, 2.37, 3.8], "O64": [6.51, 1.33, 11.39], "O65": [3.44, 8.36, 8.56], "O66": [7.68, 3.79, 11.18], "O67": [4.54, 9.89, 4.76], "O68": [1.61, 2.76, 1.87], "O69": [11.17, 6.01, 1.07], "O72": [10.73, 4.67, 10.94], "O73": [7.42, 2.33, 9.05], "O76": [5.49, 8.53, 11.23], "O78": [3.33, 9.66, 2.33], "O79": [-0.03, 7.37, 11.35], "O80": [10.6, 10.73, 11.62], "O82": [1.21, 11.01, 6.68], "O83": [10.44, 8.73, 7.08], "O85": [10.01, 3.65, 5.42], "O86": [1.48, 11.28, 2.52], "O87": [1.62, 5.05, 0.4], "Si95": [2.81, 5.71, 6.25], "Si97": [-0.29, 6.03, 12.2], "Si98": [1.17, 1.21, 7.27], "Si99": [10.25, 0.8, 10.24], "Si100": [11.28, 3.61, 9.74], "Si101": [10.3, 3.57, 3.84], "Si103": [4.63, 9.36, 3.24], "Si104": [7.67, 2.29, 10.69], "Si105": [2.4, 4.14, 1.52], "Si107": [11.18, 8.19, 8.43], "Hf110": [10.51, 8.61, 11.74]}}, {"charge": "−1", "unpaired_electrons": 0, "carriers": "on or beside the defect", "lowest_of_the_charges_tried_at_fermi_levels": "above 4.78 eV", "formation_energy_in_r2scan_ev": 6.97, "correction_included_in_hse06_ev": 0.09, "bonds_of_the_added_Hf": "O at 1.85, O at 2.12, O at 2.19, O at 2.21, O at 2.29, Si at 2.94 Å", "other_minima": [{"uncorrected_energy_over_this_in_hse06_ev": 0.37, "unpaired_electrons": 2, "carriers": "some trapped elsewhere in the film"}], "unpaired_electrons_tried_in_either_method": [0, 2], "starts": {"HSE06": 2, "r²SCAN": 16}, "largest_force_ev_per_angstrom": 0.038, "relaxed_positions_of_atoms_that_moved_over_0.15_angstrom": {"La1": [0.76, 6.74, 3.43], "La2": [10.54, 5.6, 6.28], "La4": [3.71, 1.28, 1.77], "La5": [2.85, 9.36, 6.44], "La8": [8.92, 6.14, 2.5], "La10": [2.68, 10.2, 10.07], "La11": [7.63, 10.09, 1.15], "La12": [11.33, 1.13, 1.39], "O20": [3.53, 7.15, 6.02], "O22": [1.24, 5.81, 5.73], "O24": [1.73, 2.87, 6.83], "O26": [11.26, 2.21, 10.03], "O27": [0.85, 8.75, 1.87], "O29": [0.89, 9.03, 8.61], "O30": [10.17, 3.97, 8.34], "O31": [6.59, 2.77, 1.87], "O33": [1.97, 1.16, 8.67], "O35": [4.92, 6.45, 0.96], "O36": [1.48, 9.01, 4.37], "O37": [9.52, 0.47, 8.83], "O38": [3.34, 4.03, 12.96], "O39": [-0.44, 6.81, 8.75], "O40": [10.11, 9.53, 1.17], "O42": [2.75, 8.13, 11.36], "O43": [4.95, 7.76, 3.21], "O46": [10.94, 10.49, 3.4], "O50": [7.05, 7.63, 9.27], "O52": [10.36, 8.85, 9.56], "O53": [4.19, 6.1, 10.5], "O54": [8.63, 6.43, 4.84], "O55": [9.11, 1.56, 11.13], "O57": [10.52, 7.8, 3.19], "O58": [8.55, 9.52, 3.32], "O59": [6.42, 5.48, 2.77], "O60": [6.22, 5.91, 5.92], "O61": [8.93, 3.53, 2.95], "O62": [4.01, 2.32, 3.76], "O63": [11.45, 1.07, 6.81], "O65": [3.46, 8.3, 8.6], "O68": [1.55, 2.68, 1.69], "O69": [11.03, 5.64, 1.14], "O71": [7.8, 9.29, 11.11], "O72": [10.68, 4.79, 10.72], "O75": [8.48, 6.18, 7.35], "O76": [5.36, 8.44, 11.15], "O77": [10.82, 5.09, 3.75], "O79": [-0.18, 7.49, 11.53], "O80": [12.73, 10.18, 10.98], "O82": [1.41, 11.43, 6.41], "O83": [10.31, 8.54, 6.99], "O85": [10.04, 3.41, 5.43], "O86": [1.4, 11.29, 2.7], "O87": [1.53, 5.05, 0.34], "O89": [8.79, 1.13, 1.84], "Si90": [10.06, 9.28, 2.79], "Si91": [1.65, 9.71, 2.91], "Si92": [4.15, 7.4, 11.47], "Si95": [2.79, 5.74, 6.2], "Si97": [-0.4, 6.05, 12.2], "Si98": [1.22, 1.38, 7.24], "Si99": [10.34, 0.8, 10.19], "Si100": [11.27, 3.76, 9.51], "Si101": [10.33, 3.55, 3.86], "Si105": [2.28, 4.11, 1.45], "Si107": [11.21, 8.24, 8.31], "Hf110": [11.2, 9.31, 11.55]}}]}